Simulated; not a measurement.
{"material": "amorphous SiO₂/largely crystalline HfO₂ with an oxide layer of 50% La and 50% Th", "family": "dipole layers between amorphous silica and largely crystalline hafnia", "design": {"dopant": "Th", "codopant": "La", "share": 50}, "added_cations_1e14_per_cm2": {"La": 3.63, "Th": 3.63}, "method": "Learned potentials made this structure. NEP89 quenched the two films, and PET-MAD relaxed them, and then, with every mass set to 25 u, melted the middle of the stack at 5000 K, held it at 3200 K for 4.5 ps, cooled it to 1400 K in 9 ps and then to 100 K, and relaxed it. r²SCAN at 500 eV (PAW, Γ point, dipole correction) then relaxed it for up to 12 steps, towards 0.12 eV/Å. Atoms tagged 0 stayed where the potentials put them, and those tagged 2 moved as one body. The undoped stacks' and crystalline oxides' values were calculated beforehand in the DFT code, with the same PAW files. A threshold shift is the vacuum step of a blank, which is the same stack with a layer of HfO₂, less this stack's.", "check_against_measurements": "This method missed its check: for six elements, differences between mean shifts were 0.32 V off, where 0.25 was allowed and predicting no change gives 0.44. That supports a large change's direction, and not its size. The other quantities are unchecked. No measured shift was compared for Th.", "limits": "There is no silicon channel, gate metal or fixed charge, and the layer was put at the interface by hand. The potentials have no explicit long-range electrostatics. PET-MAD's energies favour large dipoles more than r²SCAN's do, so it probably exaggerates differences between layers. The slab's free faces can set its gap. The melt's height is fixed by an assumed volume for each oxide, which the added thickness mostly repeats.", "note": "This is one small glass. Its step scatters from glass to glass by 0.6 to 1.2 V, depending on the layer, so only the mean of many is a prediction. A state's shares are as the DFT code divides it among the atoms, and another division would give other shares.", "zero_of_the_shifts": "The blank only adds HfO₂ to HfO₂, which should shift nothing, yet its vacuum step lies 0.26 ± 0.05 V from that of the stack with no layer, for an unknown cause. So the zero of these shifts is unsure by about that much, and those from the blank were mostly more negative than the measured ones.", "threshold_shift_of_all_cells_V": {"mean": -0.472, "standard_error": 0.069, "cells": 128, "mean_from_the_stack_with_no_layer": -0.207}, "r2SCAN": {"vacuum_step_hafnia_less_silica_eV": -0.685, "slab_gap_eV": 4.299, "highest_filled_state_shares": {"Si": 0.0, "O": 0.94, "Hf": 0.04, "La": 0.01, "Th": 0.01}, "lowest_empty_state_shares": {"Si": 0.0, "O": 0.42, "Hf": 0.57, "La": 0.0, "Th": 0.01}, "threshold_shift_V": -1.407, "largest_force_left_eV_per_angstrom": 0.089, "dopants": {"La": {"effective_coordination_number": 6.01, "oxygen_bond_angstrom": 2.477, "share_of_its_oxygens_on_Si": 0.29, "share_of_its_oxygens_on_Hf": 0.62}, "Th": {"effective_coordination_number": 6.14, "oxygen_bond_angstrom": 2.354, "share_of_its_oxygens_on_Si": 0.25, "share_of_its_oxygens_on_Hf": 0.6}}, "Si_O_Si_bridges": 44, "oxygens_on_one_Si": 8, "O_O_bonds": 0}, "structure_from_the_learned_potentials": {"cell_angstrom": [10.5, 10.5, 30.0], "elements": "Si O Si Si Si O O O O Si O O Si O O O O O Si O O Si O O Si Si O Si O Si O O O O Si O O Si O Si O O O Si Si O Si Si Si O Si O O O Si O O O O O O O O Si O O O O O Si O O O Hf Hf Hf Hf Hf Hf O Hf O Hf O O O O O Hf Hf O O O O Hf O O O Hf O O O O O Hf O O O O Hf Hf Hf Hf O O O O O O O O Hf O Hf O O O Hf O O O O Hf O O O O Hf O Hf O O Hf O O La O O O O O La O O O Th Th Th O O O Th O La O La", "tags": "1111011000111011111000110010011000100100011110010011110001100100001101111212212111112121222112222111121212112122121122111121122111221122222212221111111111111111111111", "positions_angstrom": [[8.812, 8.262, 12.144], [9.34, 9.782, 12.265], [5.922, 7.591, 11.897], [2.207, 7.136, 9.693], [8.864, 7.868, 6.566], [10.134, 1.733, 12.589], [1.265, 5.867, 10.121], [5.533, 2.681, 6.904], [7.373, 4.471, 6.264], [2.384, 2.802, 9.119], [0.825, 6.392, 14.672], [9.485, 4.255, 10.452], [5.142, 4.594, 11.923], [10.433, 10.126, 8.794], [4.134, 9.866, 10.375], [8.934, 1.082, 10.135], [8.864, 7.991, 10.545], [3.26, 1.728, 9.955], [7.718, 7.421, 9.567], [9.747, 3.645, 5.615], [7.304, 3.575, 8.708], [9.928, 2.061, 5.995], [5.653, 6.087, 12.425], [9.575, 7.084, 12.911], [4.35, 5.27, 9.024], [6.373, 3.944, 7.414], [2.416, 8.062, 11.012], [0.784, 9.171, 7.782], [3.167, 4.187, 8.904], [10.228, 5.745, 13.644], [0.516, 4.864, 12.446], [6.188, 0.344, 5.885], [8.029, 0.079, 7.73], [1.421, 7.861, 8.468], [0.536, 4.595, 10.835], [2.064, 2.247, 7.656], [4.922, 0.519, 8.237], [6.164, 1.906, 12.031], [10.311, 8.581, 6.645], [8.949, 4.845, 6.396], [3.718, 6.763, 9.103], [9.144, 4.828, 14.424], [7.224, 8.268, 12.68], [8.492, 4.558, 9.232], [4.57, 0.771, 9.774], [1.906, 10.106, 7.099], [2.13, 1.106, 6.522], [9.103, 0.833, 11.761], [5.07, 1.144, 6.737], [5.334, 5.141, 7.755], [3.369, 9.229, 11.658], [4.68, 8.517, 12.445], [5.826, 1.479, 10.497], [7.654, 5.838, 9.671], [7.746, 10.481, 6.124], [3.649, 1.097, 5.939], [9.071, 6.394, 5.891], [5.156, 4.848, 10.325], [3.772, 3.949, 12.427], [9.815, 1.931, 7.624], [0.899, 1.515, 5.524], [2.657, 10.284, 12.605], [9.45, 4.824, 7.953], [9.256, 0.728, 8.563], [8.181, 7.773, 8.051], [7.981, 8.925, 5.685], [5.945, 4.606, 16.761], [7.604, 1.189, 12.44], [8.751, 1.072, 5.407], [0.7, 7.227, 16.075], [6.291, 7.824, 10.303], [1.278, 3.216, 10.285], [8.943, 0.922, 20.886], [7.097, 9.104, 24.164], [4.241, 5.609, 16.946], [8.847, 6.52, 23.065], [5.345, 1.268, 23.062], [10.306, 9.652, 20.48], [5.345, 6.518, 23.066], [8.908, 6.469, 20.966], [6.911, 3.92, 20.641], [3.925, 0.981, 18.723], [5.621, 8.921, 17.667], [1.858, 4.058, 20.307], [1.844, 10.399, 24.533], [1.774, 6.46, 20.824], [0.1, 5.111, 22.585], [7.287, 7.682, 18.214], [0.096, 9.107, 24.164], [1.845, 6.518, 23.069], [0.093, 10.361, 22.58], [5.308, 0.907, 21.015], [10.303, 0.173, 18.788], [3.594, 10.356, 22.578], [0.096, 3.854, 24.166], [7.097, 2.381, 22.774], [1.844, 2.705, 24.59], [4.939, 7.43, 16.592], [2.811, 2.563, 19.36], [3.39, 9.013, 18.48], [7.132, 0.016, 18.231], [8.847, 7.956, 24.591], [2.228, 1.218, 20.803], [5.345, 10.397, 24.535], [7.124, 7.31, 20.169], [0.097, 7.637, 22.774], [7.131, 2.308, 19.454], [3.104, 1.859, 15.428], [8.844, 10.397, 24.539], [3.65, 5.269, 20.527], [8.847, 1.269, 23.064], [3.596, 9.104, 24.163], [10.413, 5.165, 20.433], [1.846, 7.958, 24.593], [5.661, 9.015, 19.901], [10.076, 4.657, 18.56], [7.098, 10.354, 22.579], [3.595, 7.63, 22.777], [4.771, 10.3, 16.338], [8.331, 8.993, 20.443], [8.36, 3.086, 16.969], [3.654, 10.218, 20.346], [0.095, 2.389, 22.771], [1.984, 7.623, 19.073], [9.616, 0.706, 16.091], [7.097, 7.631, 22.775], [8.843, 5.147, 24.536], [2.169, 3.384, 16.208], [1.865, 9.15, 20.541], [9.009, 3.701, 20.739], [5.346, 2.705, 24.588], [3.592, 5.104, 22.583], [7.059, 0.192, 20.278], [0.016, 8.094, 19.061], [7.093, 5.105, 22.58], [3.595, 2.382, 22.775], [5.344, 5.146, 24.538], [3.594, 3.853, 24.166], [8.847, 2.705, 24.592], [1.843, 1.27, 23.06], [3.646, 6.288, 18.851], [5.346, 7.956, 24.589], [7.096, 3.853, 24.164], [1.846, 5.148, 24.545], [6.356, 3.507, 12.211], [8.111, 5.479, 17.082], [0.937, 8.853, 16.111], [1.397, 2.259, 17.91], [6.851, 1.51, 15.21], [3.17, 4.89, 15.481], [4.77, 3.649, 20.301], [2.468, 2.107, 13.002], [5.042, 1.25, 12.983], [7.148, 5.324, 19.36], [9.602, 7.154, 16.439], [9.087, 2.407, 14.752], [9.495, 2.369, 18.781], [9.081, 9.327, 17.193], [0.738, 2.99, 14.888], [7.128, 9.095, 15.939], [5.384, 6.384, 21.009], [5.971, 10.177, 14.462], [1.689, 6.634, 17.221], [2.406, 0.034, 16.814], [3.605, 3.683, 17.797], [5.891, 2.271, 17.237]]}, "structure_after_r2SCAN": {"cell_angstrom": [10.5, 10.5, 30.0], "elements": "Si O Si Si Si O O O O Si O O Si O O O O O Si O O Si O O Si Si O Si O Si O O O O Si O O Si O Si O O O Si Si O Si Si Si O Si O O O Si O O O O O O O O Si O O O O O Si O O O Hf Hf Hf Hf Hf Hf O Hf O Hf O O O O O Hf Hf O O O O Hf O O O Hf O O O O O Hf O O O O Hf Hf Hf Hf O O O O O O O O Hf O Hf O O O Hf O O O O Hf O O O O Hf O Hf O O Hf O O La O O O O O La O O O Th Th Th O O O Th O La O La", "tags": "1111011000111011111000110010011000100100011110010011110001100100001101111212212111112121222112222111121212112122121122111121122111221122222212221111111111111111111111", "positions_angstrom": [[8.931, 8.277, 12.087], [9.4, 9.814, 12.225], [6.012, 7.583, 11.879], [2.219, 7.141, 9.684], [8.864, 7.868, 6.566], [10.218, 1.757, 12.475], [1.26, 5.868, 10.043], [5.533, 2.681, 6.904], [7.373, 4.471, 6.264], [2.384, 2.802, 9.119], [1.262, 6.531, 14.389], [9.499, 4.241, 10.449], [5.25, 4.615, 11.88], [10.433, 10.126, 8.794], [4.193, 9.87, 10.384], [8.952, 1.128, 10.097], [8.943, 7.994, 10.497], [3.25, 1.715, 9.958], [7.76, 7.419, 9.563], [9.747, 3.645, 5.615], [7.304, 3.575, 8.708], [9.928, 2.061, 5.995], [5.778, 6.083, 12.417], [9.783, 7.173, 12.85], [4.35, 5.27, 9.024], [6.373, 3.944, 7.414], [2.46, 8.051, 11.007], [0.784, 9.171, 7.782], [3.167, 4.187, 8.904], [10.533, 5.875, 13.547], [0.636, 4.894, 12.358], [6.188, 0.344, 5.885], [8.029, 0.079, 7.73], [1.421, 7.861, 8.468], [0.56, 4.596, 10.772], [2.064, 2.247, 7.656], [4.922, 0.519, 8.237], [6.235, 1.951, 11.929], [10.311, 8.581, 6.645], [8.949, 4.845, 6.396], [3.718, 6.763, 9.103], [9.48, 5.008, 14.415], [7.349, 8.232, 12.631], [8.499, 4.548, 9.236], [4.576, 0.781, 9.768], [1.906, 10.106, 7.099], [2.13, 1.106, 6.522], [9.165, 0.854, 11.697], [5.07, 1.144, 6.737], [5.334, 5.141, 7.755], [3.438, 9.2, 11.663], [4.769, 8.494, 12.409], [5.834, 1.561, 10.404], [7.695, 5.841, 9.693], [7.746, 10.481, 6.124], [3.649, 1.097, 5.939], [9.071, 6.394, 5.891], [5.215, 4.894, 10.292], [3.889, 3.951, 12.346], [9.815, 1.931, 7.624], [0.899, 1.515, 5.524], [2.721, 10.241, 12.606], [9.45, 4.824, 7.953], [9.256, 0.728, 8.563], [8.181, 7.773, 8.051], [7.981, 8.925, 5.685], [6.389, 4.706, 16.364], [7.644, 1.16, 12.286], [8.751, 1.072, 5.407], [1.248, 7.396, 15.788], [6.346, 7.844, 10.286], [1.268, 3.206, 10.243], [9.617, 0.97, 20.528], [7.778, 9.157, 23.807], [4.713, 5.737, 16.563], [9.528, 6.573, 22.708], [6.026, 1.321, 22.705], [10.978, 9.691, 20.16], [6.026, 6.57, 22.709], [9.561, 6.528, 20.616], [7.584, 3.976, 20.311], [4.552, 1.101, 18.428], [6.144, 8.991, 17.389], [2.498, 4.148, 20.031], [2.525, 10.452, 24.176], [2.489, 6.536, 20.504], [0.781, 5.164, 22.229], [7.836, 7.762, 17.893], [0.778, 9.16, 23.808], [2.526, 6.571, 22.712], [0.774, 10.414, 22.224], [5.966, 0.996, 20.677], [11.032, 0.177, 18.459], [4.275, 10.409, 22.221], [0.778, 3.908, 23.81], [7.778, 2.434, 22.418], [2.525, 2.758, 24.233], [5.544, 7.525, 16.225], [3.429, 2.655, 19.097], [4.054, 9.107, 18.182], [7.686, 0.074, 17.92], [9.528, 8.009, 24.235], [2.872, 1.287, 20.504], [6.026, 10.45, 24.178], [7.783, 7.366, 19.842], [0.778, 7.69, 22.418], [7.772, 2.349, 19.161], [3.457, 1.948, 15.223], [9.525, 10.45, 24.182], [4.331, 5.352, 20.167], [9.528, 1.322, 22.707], [4.278, 9.157, 23.806], [11.072, 5.208, 20.044], [2.527, 8.011, 24.236], [6.268, 9.094, 19.624], [10.84, 4.638, 18.168], [7.779, 10.407, 22.222], [4.276, 7.684, 22.42], [5.279, 10.385, 16.091], [8.983, 9.062, 20.013], [8.788, 3.269, 16.734], [4.334, 10.295, 20.026], [0.777, 2.442, 22.415], [2.647, 7.707, 18.794], [10.12, 1.008, 16.12], [7.778, 7.684, 22.418], [9.524, 5.2, 24.179], [2.59, 3.512, 15.997], [2.543, 9.226, 20.221], [9.678, 3.763, 20.353], [6.027, 2.758, 24.232], [4.273, 5.157, 22.226], [7.709, 0.264, 19.955], [0.68, 8.082, 18.818], [7.775, 5.158, 22.224], [4.276, 2.435, 22.418], [6.025, 5.199, 24.182], [4.276, 3.906, 23.809], [9.529, 2.758, 24.235], [2.524, 1.323, 22.704], [4.302, 6.402, 18.508], [6.027, 8.009, 24.232], [7.777, 3.906, 23.807], [2.527, 5.201, 24.188], [6.487, 3.538, 12.108], [8.521, 5.642, 16.707], [1.376, 9.031, 15.734], [1.992, 2.298, 17.68], [7.321, 1.62, 14.985], [3.571, 4.976, 15.175], [5.425, 3.716, 19.911], [2.644, 2.084, 12.909], [5.164, 1.272, 12.908], [7.805, 5.38, 19.023], [10.192, 7.255, 16.273], [9.451, 2.558, 14.636], [10.11, 2.396, 18.378], [9.603, 9.42, 16.942], [1.136, 3.114, 14.667], [7.734, 9.211, 15.618], [6.051, 6.443, 20.656], [6.428, 10.247, 14.235], [2.379, 6.89, 16.84], [2.872, 0.145, 16.618], [4.093, 3.843, 17.504], [6.38, 2.401, 17.019]]}, "run_times": ["melt and quench of 2 cells with the learned potential PET-MAD, 64 runs (166 atoms): 2,621 to 6,286 s each on 4 vCPUs (AMD EPYC, Intel Xeon).", "r²SCAN relaxation, 128 runs (166 atoms): 142 to 2,035 s each on 16 vCPUs (AMD EPYC, Intel Xeon).", "HSE06 single point, 4 runs (166 atoms): 445 to 639 s each on 16 vCPUs (AMD EPYC)."]}